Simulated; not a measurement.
{"property": "core-level binding energies and their shifts (XPS)", "surface": "bare Si(100), with buckled dimers (p(2×2))", "species": "HfCp(NMe2)3 ((cyclopentadienyl)tris(dimethylamido)hafnium), adsorbed whole. 2 of its N are each bonded to 1 Si of the surface; its Hf is bonded to 1 Si of the surface.", "structure_from": "r²SCAN+rVV10 in our DFT code relaxed it, after a search with a learned potential. It's the lowest structure found in which the adsorbate stays whole, and its reactions, which may lead lower, weren't searched for. In that functional it lies at -3.26 eV from the clean slab and the free adsorbate.", "series": ["Core levels after adsorption of compounds of Hf on bare Si(100), with buckled dimers (p(2×2)), changing the ligands", "Core levels after adsorption of HfCp(NMe2)3 on the bare (100) faces of group IV, changing the crystal", "Core levels after adsorption of HfCp(NMe2)3 on Si(100), changing how the surface is ended"], "slab": "The slab was cut from the bulk crystal, with 7 atomic layers and an H-capped back. The lowest 2 layers and their H are held. Here its cell has 56 Si, 39 H, Hf, 11 C and 3 N in all, on 1.18 nm², which makes 0.85 of the added species per nm². The p(2×2) buckling stands in for the real face's closely related c(4×2).", "definition": "A binding energy is the energy that takes one electron out of that atom's core shell, with the other electrons relaxed and the nuclei held, as in the main line of an X-ray photoelectron spectrum (XPS). It counts from the clean face's vacuum level, with the substrate's own lines held where they are on the clean face, as spectra are aligned in practice. A measured spectrum counts from the sample's Fermi level, and so lies several eV lower, so it's the distances between the lines here, the substrate's included, that compare with one. A shift is this line less the other, so that a positive one is a higher binding energy. Its initial-state part is the change in the depth of the shell's Kohn–Sham level without a hole, and its final-state part is the rest, which is negative where the hole is better screened. Satellites, multiplets and vibrations are left out.", "method": "Plane-wave PAW DFT in VASP 6.6.1, in r²SCAN, HSE06 and PBEsol, all on that one structure, with a cutoff of 450 eV, real-space projectors, Gaussian smearing of 0.05 eV, a shifted 2×2 mesh, and the Coulomb kernel cut off across the vacuum. The PAW files are Si_GW, H, Hf_sv_GW, C and N_GW. Each energy is the difference of two self-consistent total energies, with and without the hole (ΔSCF). The hole is spherical and has no spin, and the rest of the core is frozen. The runs have no spin. The electron leaves the slab. Our own classical correction turns the thin slab, with a hole in every cell, into a thick solid with one hole. It treats the hole as a charge in a layered dielectric (after Komsa and Pasquarello, Phys. Rev. Lett. 110, 095505, 2013), whose permittivity is the slab's own answer to a field in r²SCAN. With a hole the bands' fillings are held, with few or no empty bands, so VASP's warnings of too few bands and of their order are expected. The energy is minimised until a step gains under 3 meV, or for at most 16 steps (twice, if those still gain over 30), in PBEsol from the ground state's orbitals, and then in each other functional from the last one's. That aims at the state which grows out of the ground state, though where the hole pulls an empty level down, electrons can drift into it. HSE06 took one point of that mesh, plus r²SCAN's change from there to the whole mesh. Charges are Bader's, from critic2, and count the hole's own. They're only a rough guide to a shift, since a hole makes its atom's basin swell, and the border between two atoms of one element moves easily. So a species' gain of Bader electrons overstates what the hole draws from the slab, most of all where its atom is bonded to the surface. A bond here is a distance within about 0.4 Å of the sum of two covalent radii.", "scale": "The calculation gives only differences, so each functional is made to match one measured line of each element, which no shift depends on: Hf 4f7/2 at 14.2 eV from the Fermi level in hafnium (as given by the X-Ray Data Booklet), with HSE06 made to match r²SCAN on HfCl4 gas instead; N 1s at 405.52 eV in NH3 gas (as given by Jana and Herbert, 2023); C 1s at 290.84 eV in CH4 gas (as given by Wang and Chong, 2025); Si 2p3/2 at 107.1 eV in SiH4 gas (our estimate from the 107.3 eV that Ozaki et al., 2016 give for Si 2p, which we take for the doublet's centre). ", "known_errors": "Our lab check was on bare and ended faces of Si, Ge, diamond and SiC, small organic molecules on Si and Ge, and bare III–V faces. r²SCAN missed 31 measured shifts between two lines of one element in one sample by 0.12 eV on average, or 25% of their mean size (HSE06 by 0.12 eV and PBEsol by 0.14 eV), and by 0.6 at most, and had the right sign in 24 of the 25 of 0.2 eV or more. It missed 6 distances between lines of unlike elements by 0.17 eV on average, or 0.06% (HSE06 by 0.16 eV and PBEsol by 0.24 eV), and by 0.3 at most. In a change of those from one species or surface to another it missed by 0.23 eV, or 25% of the changes' mean size. That met our own marks. It had no case like this one, with such a species on this sort of substrate, so these values' errors may be larger. A transition metal's own line in a compound is less sure: r²SCAN missed 6 measured shifts of Ti, Cr, Fe and Co between gases by 0.45 eV on average, or 18% (HSE06 by 0.30 eV). The scale of Hf is set in a metallic crystal, and carries over to other materials less well. On such scales r²SCAN's binding energies of gases were off from measurements by -0.1 to +0.1 eV for Sn, -1.2 to -0.3 eV for Ti, -1.1 to -0.3 eV for Cr, +0.3 to +0.4 eV for Fe and +0.2 to +0.9 eV for Co (at most 0.3%), and no other element was tested. A distance between such a line and another element's has that error too, and shifts between like compounds should be surer. On the molecules by which we chose the PAW files, r²SCAN's shifts differed on average from those of all-electron PySCF, whose whole core relaxes, by 0.04 eV for Hf (2%; 3 molecules; 0.25 eV in the final-state part alone), 0.04 eV for N (1%; 8 molecules; 0.02 eV in the final-state part alone), 0.05 eV for C (1%; 10 molecules; 0.03 eV in the final-state part alone) and 0.18 eV for Si (7%; 6 molecules; 0.11 eV in the final-state part alone). In tests on a few insulators and semiconductors, a line moved by 0.03 eV on average and 0.16 at most with the holes twice as far apart, at the same coverage (21 holes, in PBEsol); by 0.03 eV on average and 0.10 at most with a thicker slab (9 holes, in PBEsol); by 0.01 eV on average and 0.08 at most with a finer k-mesh (15 holes, in PBEsol); by 0.03 eV on average and 0.13 at most with a cutoff of 600 eV and exact projectors (9 holes, in r²SCAN). No shift of a surface species from a free molecule was checked against measurements, and such a one also has the error of the face's vacuum level. The lines are for this coverage, and include the field of the species in the other cells. In three PBEsol tests outside metals, a quarter of the coverage moved a line by 0.14 to 0.37 eV, or 14 to 27% of the species' change to the vacuum level. A line also depends on its structure: bonds 0.02 Å shorter moved one molecule's Hf 4f by 0.22 eV.", "doubts_on_the_structure": ["It counts as whole, but has 2 Hf–N bonds stretched by over 18%, and so has gone part of the way to a reaction."], "substrate": {"about": "Its own lines are of a hole on one atom near the clean slab's middle, which is only 4 Å under its outermost atoms, moved by their initial-state shifts to the mean of that element's atoms there.", "binding_energy_eV": {"Si 2p3/2": {"r²SCAN": 104.24, "HSE06": 104.29, "PBEsol": 104.34}}, "standard_deviation_of_those_atoms'_levels_in_r²SCAN_eV": {"Si": 0.17}, "electronic_permittivity_in_the_slab's_middle_in_r²SCAN": 12.8, "change_of_the_vacuum_level_from_the_clean_face's_in_r²SCAN_eV": -1.69}, "lines": [{"line": "Hf 4f7/2", "atom": "Hf1", "which_is": "Hf in HfCp(NMe2)3, bonded to 3 N and 5 C, and to Si of the surface", "atoms_like_it_with_itself": 1, "bond_lengths_ang": {"N": [2.06, 2.46, 2.5], "C": [2.53, 2.54, 2.57, 2.57, 2.58], "surface Si": [2.98]}, "height_over_the_clean_face's_outermost_heavy_atom_ang": 2.2, "doubt": "Its energy was slow to settle, probably as electrons drifted into a level that the hole pulls down. So every functional's value may include some or all of that transfer, and a measured line may be split, or lie higher. ", "binding_energy_eV": {"r²SCAN": 21.6, "HSE06": 21.56, "PBEsol": 21.24}, "shifts": [{"from": "free HfCp(NMe2)3's Hf bonded to 3 N and 5 C", "eV": {"r²SCAN": 1.15, "HSE06": 1.17, "PBEsol": 1.07}, "initial-state_part_in_r²SCAN_eV": 3.18, "final-state_part_in_r²SCAN_eV": -2.03}], "in_r²SCAN": {"bader_charge_without_and_with_the_hole_e": [2.15, 1.87], "species'_gain_of_bader_electrons_with_the_hole": 0.61, "correction_for_the_hole's_images_already_included_eV": 2.9}}, {"line": "N 1s", "atom": "N2", "which_is": "N in HfCp(NMe2)3, bonded to 2 C and Hf, and to Si of the surface", "atoms_like_it_with_itself": 2, "bond_lengths_ang": {"C": [1.48, 1.48], "Hf": [2.46], "surface Si": [1.86]}, "height_over_the_clean_face's_outermost_heavy_atom_ang": 1.4, "binding_energy_eV": {"r²SCAN": 404.58, "HSE06": 404.64, "PBEsol": 404.62}, "shifts": [{"from": "free HfCp(NMe2)3's N bonded to 2 C and Hf (the mean of 3 such atoms, at 402.88 eV in r²SCAN, which lie from 402.71 to 402.98)", "eV": {"r²SCAN": 1.7, "HSE06": 1.77, "PBEsol": 1.54}, "initial-state_part_in_r²SCAN_eV": 3.36, "final-state_part_in_r²SCAN_eV": -1.66}], "in_r²SCAN": {"bader_charge_without_and_with_the_hole_e": [-1.46, -1.32], "species'_gain_of_bader_electrons_with_the_hole": 0.22, "range_of_the_like_atoms'_initial-state_shifts_from_this_one_eV": [0.0, 0.05], "correction_for_the_hole's_images_already_included_eV": 2.81}}, {"line": "C 1s", "atom": "C3", "which_is": "C in HfCp(NMe2)3, bonded to 3 H and N", "atoms_like_it_with_itself": 1, "bond_lengths_ang": {"H": [1.08, 1.1, 1.1], "N": [1.46]}, "height_over_the_clean_face's_outermost_heavy_atom_ang": 2.6, "binding_energy_eV": {"r²SCAN": 290.6, "HSE06": 290.58, "PBEsol": 290.53}, "shifts": [{"from": "free HfCp(NMe2)3's C bonded to 3 H and N", "eV": {"r²SCAN": -0.15, "HSE06": -0.18, "PBEsol": -0.2}, "initial-state_part_in_r²SCAN_eV": 1.4, "final-state_part_in_r²SCAN_eV": -1.55}], "in_r²SCAN": {"bader_charge_without_and_with_the_hole_e": [0.37, -0.75], "species'_gain_of_bader_electrons_with_the_hole": 0.19, "correction_for_the_hole's_images_already_included_eV": 2.99}}, {"line": "C 1s", "atom": "C4", "which_is": "C in HfCp(NMe2)3, bonded to 3 H and N", "atoms_like_it_with_itself": 5, "bond_lengths_ang": {"H": [1.09, 1.09, 1.1], "N": [1.48]}, "height_over_the_clean_face's_outermost_heavy_atom_ang": 1.5, "binding_energy_eV": {"r²SCAN": 291.15, "HSE06": 291.16, "PBEsol": 290.99}, "shifts": [{"from": "free HfCp(NMe2)3's C bonded to 3 H and N", "eV": {"r²SCAN": 0.39, "HSE06": 0.4, "PBEsol": 0.26}, "initial-state_part_in_r²SCAN_eV": 2.03, "final-state_part_in_r²SCAN_eV": -1.64}], "in_r²SCAN": {"bader_charge_without_and_with_the_hole_e": [0.32, -0.79], "species'_gain_of_bader_electrons_with_the_hole": 0.17, "range_of_the_like_atoms'_initial-state_shifts_from_this_one_eV": [-0.28, 0.08], "correction_for_the_hole's_images_already_included_eV": 2.82}}, {"line": "N 1s", "atom": "N5", "which_is": "N in HfCp(NMe2)3, bonded to 2 C and Hf", "atoms_like_it_with_itself": 1, "bond_lengths_ang": {"C": [1.46, 1.46], "Hf": [2.06]}, "height_over_the_clean_face's_outermost_heavy_atom_ang": 3.1, "binding_energy_eV": {"r²SCAN": 403.32, "HSE06": 403.3, "PBEsol": 403.45}, "shifts": [{"from": "free HfCp(NMe2)3's N bonded to 2 C and Hf (the mean of 3 such atoms, at 402.88 eV in r²SCAN, which lie from 402.71 to 402.98)", "eV": {"r²SCAN": 0.45, "HSE06": 0.43, "PBEsol": 0.38}, "initial-state_part_in_r²SCAN_eV": 2.09, "final-state_part_in_r²SCAN_eV": -1.64}], "in_r²SCAN": {"bader_charge_without_and_with_the_hole_e": [-1.24, -1.19], "species'_gain_of_bader_electrons_with_the_hole": 0.28, "correction_for_the_hole's_images_already_included_eV": 3.04}}, {"line": "C 1s", "atom": "C6", "which_is": "C in HfCp(NMe2)3, bonded to H, 2 C and Hf", "atoms_like_it_with_itself": 5, "bond_lengths_ang": {"H": [1.08], "C": [1.41, 1.41], "Hf": [2.57]}, "height_over_the_clean_face's_outermost_heavy_atom_ang": 4.2, "doubt": "Its energy was slow to settle, probably as electrons drifted into a level that the hole pulls down. So every functional's value may include some or all of that transfer, and a measured line may be split, or lie higher. ", "binding_energy_eV": {"r²SCAN": 290.36, "HSE06": 290.42, "PBEsol": 290.35}, "shifts": [{"from": "free HfCp(NMe2)3's C bonded to H, 2 C and Hf", "eV": {"r²SCAN": 0.43, "HSE06": 0.39, "PBEsol": 0.36}, "initial-state_part_in_r²SCAN_eV": 1.82, "final-state_part_in_r²SCAN_eV": -1.39}], "in_r²SCAN": {"bader_charge_without_and_with_the_hole_e": [-0.1, -1.3], "species'_gain_of_bader_electrons_with_the_hole": 0.33, "range_of_the_like_atoms'_initial-state_shifts_from_this_one_eV": [-0.14, 0.02], "correction_for_the_hole's_images_already_included_eV": 3.15}}, {"line": "Si 2p3/2", "atom": "Si7", "which_is": "surface Si bonded to 3 Si, and to Hf of the species", "atoms_like_it_with_itself": 1, "bond_lengths_ang": {"Si": [2.33, 2.33, 2.41], "species Hf": [2.98]}, "height_over_the_clean_face's_outermost_heavy_atom_ang": -0.2, "binding_energy_eV": {"r²SCAN": 103.56, "HSE06": 103.63, "PBEsol": 103.76}, "shifts": [{"from": "the substrate's own line", "eV": {"r²SCAN": -0.69, "HSE06": -0.66, "PBEsol": -0.58}, "initial-state_part_in_r²SCAN_eV": -0.64, "final-state_part_in_r²SCAN_eV": -0.05}], "in_r²SCAN": {"bader_charge_without_and_with_the_hole_e": [-0.08, -1.38], "correction_for_the_hole's_images_already_included_eV": 2.61}}, {"line": "Si 2p3/2", "atom": "Si8", "which_is": "surface Si bonded to 3 Si, and to N of the species", "atoms_like_it_with_itself": 2, "bond_lengths_ang": {"Si": [2.33, 2.34, 2.37], "species N": [1.86]}, "height_over_the_clean_face's_outermost_heavy_atom_ang": -0.4, "binding_energy_eV": {"r²SCAN": 104.77, "HSE06": 104.83, "PBEsol": 104.8}, "shifts": [{"from": "the substrate's own line", "eV": {"r²SCAN": 0.52, "HSE06": 0.54, "PBEsol": 0.46}, "initial-state_part_in_r²SCAN_eV": 0.37, "final-state_part_in_r²SCAN_eV": 0.15}], "in_r²SCAN": {"bader_charge_without_and_with_the_hole_e": [0.39, -0.53], "range_of_the_like_atoms'_initial-state_shifts_from_this_one_eV": [0.0, 0.08], "correction_for_the_hole's_images_already_included_eV": 2.61}}], "agreement_of_the_functionals": {"shifts_whose_sign_they_agree_on": 8, "shifts_whose_sign_they_disagree_on": 0, "their_mean_span": "0.11 eV, or 15% of the shifts' mean size"}, "clean_face's_top_atoms'_binding_energies_in_r²SCAN_eV": ["Si bonded to 3 Si, 0.0 Å deep: 103.74", "Si bonded to 4 Si, 1.5 Å deep: 104.27", "Si bonded to 3 Si, 0.7 Å deep: 104.46"], "structure": {"about": "In Å, with z along the outward normal. The atoms with lines are numbered, and the rest of the species and the slab's nearest atoms follow.", "cell_ang": [[10.872, 0.0, 0.0], [0.0, 10.872, 0.0], [0.0, 0.0, 25.0]], "atoms": ["Hf1 0.00 0.00 0.00", "N2 0.26 -2.29 -0.85", "C3 -3.09 0.42 0.40", "C4 1.51 -3.07 -0.72", "N5 -1.86 -0.22 0.86", "C6 1.12 1.13 2.02", "Si7 -1.71 -0.34 -2.42", "Si8 -0.12 -2.03 -2.65", "C 0.45 0.00 2.53", "C 1.06 -1.15 1.99", "C 2.14 -0.72 1.17", "C 2.18 0.68 1.20", "H -0.40 0.03 3.19", "H 0.79 -2.18 2.19", "H 2.83 -1.34 0.62", "H 2.90 1.28 0.67", "H 0.88 2.15 2.27", "C -2.26 -1.07 1.97", "H -3.79 -0.32 -0.02", "H -3.59 0.92 1.24", "H -2.91 1.17 -0.37", "H -1.45 -1.69 2.35", "H -2.67 -0.49 2.81", "H -3.06 -1.75 1.64", "C -0.82 -3.09 -0.23", "H -1.79 -2.63 -0.40", "H -0.84 -4.10 -0.65", "H -0.66 -3.17 0.85", "H 2.35 -2.51 -1.15", "H 1.72 -3.30 0.32", "H 1.42 -4.01 -1.27", "C -1.14 3.00 -0.94", "N 0.18 2.33 -0.88", "C 1.08 3.30 -0.20", "H -1.05 3.99 -1.41", "H -1.84 2.41 -1.53", "H -1.54 3.13 0.07", "H 2.10 2.93 -0.18", "H 0.73 3.49 0.82", "H 1.08 4.25 -0.74", "Si 0.89 2.04 -2.60", "Si -0.89 1.26 -3.89", "Si 1.73 -1.19 -3.79", "Si -0.99 -3.97 -3.71", "Si -3.56 -1.38 -3.55", "Si 1.77 3.99 -3.66", "Si 2.58 0.40 -2.28", "Si -3.06 -4.71 -2.93", "Si -4.57 -3.10 -2.21", "Si -3.83 -6.79 -3.64", "Si -2.33 -2.62 -5.15", "Si 0.43 0.00 -5.32", "Si -2.34 2.76 -4.97", "Si 3.84 4.77 -2.92"]}, "run_times": ["the ground state of a slab in VASP, in PBEsol and then r²SCAN, with its answer to a field (110 atoms): 879 s on 16 vCPUs (AMD EPYC).", "the ground state of a slab in VASP, in PBEsol and then r²SCAN and then HSE06 (110 atoms): 1,104 s on 16 vCPUs (AMD EPYC).", "a core hole of a slab in VASP, in PBEsol and then r²SCAN, 8 runs (110 atoms): 333 to 484 s each on 16 vCPUs (AMD EPYC).", "a core hole of a slab in VASP, in PBEsol and then r²SCAN and then HSE06, 8 runs (110 atoms): 742 to 3,560 s each on 16 vCPUs (AMD EPYC)."]}